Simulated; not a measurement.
{"formula": "SrCa2CrF8", "space_group": "Pmmm", "property": "refractive index and optical absorption", "method": {"name": "r²SCAN+U by independent particles, moved to HSE06's gap, without excitons, local fields, phonons or spin–orbit coupling", "program": "dft", "known_error": "We have no test on magnets, and in our tests on 54 other crystals with direct gaps over 1.2 eV, it missed the refractive index measured below the gap by 3% on average."}, "notes": ["The onsets share the error of HSE06's gap. In our tests on 44 magnetic insulators of 3d metals, HSE06 missed the measured gap, mostly an edge of absorption, by 0.7 eV on average, and was usually too wide.", "The remaining notes are on the crystal's structure and ground state.", "In our tests on five chlorides and bromides, the gap in r²SCAN with a U was up to 1.5 eV too narrow. We have tested no fluoride, whose gap may be several eV too narrow.", "r²SCAN+U can choose the wrong magnetic order, or give one to a crystal that really has none."], "caution": "Some of these results are doubtful; see the notes after them.", "structure": {"cell": {"a": 4.042, "b": 5.463, "c": 7.432}, "sites": [["Sr", "1a", 0, 0, 0], ["Ca", "2t", 0.5, 0.5, 0.2647], ["Cr", "1c", 0, 0, 0.5], ["F", "2o", 0.5, 0.2603, 0], ["F", "2p", 0.5, 0.2459, 0.5], ["F", "4u", 0, 0.2484, 0.2781]], "relaxed_in": "r²SCAN+U (U = 1 eV on Cr)", "starting_structure": "a calculated one from the Alexandria database"}, "values": {"refractive_index_at_long_wavelengths": 1.47, "electronic_permittivity": 2.17, "refractive_index_at_589_nm": 1.48, "refractive_index_at_589_nm_by_polarisation": {"along a": 1.47, "along b": 1.48, "along c": 1.49}, "birefringence_at_long_wavelengths": 0.024, "birefringence_at_589_nm": 0.025, "abbe_number": 100, "onset_of_direct_absorption_at_1_per_μm_eV": 6.7, "onset_above_band_gap_eV": 2.71, "onset_of_direct_absorption_at_10_per_μm_eV": 9.22, "direct_absorption_at_589_nm_per_μm": 0, "efficiency_of_an_ideal_solar_cell_0.5_μm_thick_by_direct_absorption_percent": 0.0}, "ground_state": {"method": "r²SCAN+U", "program": "dft", "energy_above_hull_meV_per_atom": 79, "magnetic_order": "antiferromagnetic"}, "notes_on_the_results": {"notes": ["Every transition is moved up by 2.07 eV, which makes the least direct gap 4.00 eV, as in HSE06. That is also its band gap, to within 0.02 eV.", "The transition across r²SCAN+U's least direct gap is forbidden or nearly so: its Kane energy 2|p|²/m is under 0.01 eV. No transition at that point up to 3.0 eV higher has a mean Kane energy of 1 eV.", "Direct absorption that is under 1 per μm, but can still matter in a thick piece, begins at the least direct gap of 4.00 eV.", "Some polarisation reaches 1 per μm at 6.21 eV, and each has done so by 7.40 eV. But they don't all reach it at once until 7.86 eV. By axis, it is first reached at 6.48 eV along a, 7.39 eV along b and 6.21 eV along c.", "Up to 11 eV, the mean ε₂, smoothed by 0.1 eV, has a peak of 0.74 at 10.4 eV.", "The shift exceeds the gap that it corrects, so the strength of the absorption near the edge is uncertain. Where that absorption is strong, the index is uncertain too, even at long wavelengths. In a magnet one shift for all transitions is crude, and those within an ion's own shell, which colour many such crystals, are missing."]}, "run_times": {"this_property": ["HSE06 single point with band energies (24 atoms, 3×3×3 k-mesh, bands at 4 k-points, spin-polarised): 39 s on 16 vCPUs (AMD EPYC).", "r²SCAN+U single point with independent-particle optics (24 atoms, 128 k-points, 64-point k-mesh for the optics, 211 bands, k·p interpolation between the k-points, spin-polarised): 1.7 min on 16 vCPUs (AMD EPYC).", "r²SCAN+U single point with independent-particle optics (24 atoms, 128 k-points, 1 k-point for the optics, 75 empty bands, spin-polarised): 27 s on 16 vCPUs (AMD EPYC).", "Together these used 45 vCPU-minutes."]}}